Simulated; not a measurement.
{"formula": "SrPd6In6", "space_group": "Immm", "property": "Bader charges", "method": {"name": "r²SCAN, with Bader's analysis of the density", "program": "our DFT code", "known_error": "In our tests on over 100 crystals, our DFT code's and VASP's mean charges of an element differed by 0.01 e in the median, and by about 0.3 e at most, in perchlorates, where our DFT code's match a calculation with all the electrons."}, "notes": ["Sites are numbered by element in the order of the structure's list, and are given only where an element's atoms differ by 0.05 e or more.", "A Bader charge is not an oxidation state: in a salt it's usually smaller, and in an alloy it also counts how the atoms share the space.", "Our own script averages the atoms' charges, and gives any maximum of the density on a bond between two like atoms of a non-metal or metalloid to those atoms.", "Electrons between the atoms, as in an electride, count as an atom's unless the density has a maximum there."], "structure": {"cell": {"a": 5.64, "b": 9.163, "c": 9.779}, "sites": [["Sr", "2a", 0, 0, 0], ["Pd", "4h", 0, 0.2609, 0.5], ["Pd", "8k", 0.25, 0.25, 0.25], ["In", "4g", 0, 0.3412, 0], ["In", "4i", 0, 0, 0.3439], ["In", "4j", 0.5, 0, 0.1818]], "relaxed_in": "r²SCAN", "starting_structure": "a calculated one from the Alexandria database"}, "values": {"mean_charges_e": {"Sr": 1.34, "Pd": -0.58, "In": 0.36}, "charges_of_unlike_sites_e": {"In1": 0.29, "In2": 0.42, "In3": 0.37}, "mean_basin_volumes_Å3": {"Sr": 18.1, "Pd": 19.3, "In": 19.8}}, "ground_state": {"method": "r²SCAN", "program": "our DFT code", "energy_above_hull_meV_per_atom": 50, "magnetic_order": "none"}, "run_times": {"this_property": ["Our DFT code, r²SCAN single point with Bader charges (13 atoms, 360 k-points): 18 s on 16 vCPUs (AMD EPYC)."]}}